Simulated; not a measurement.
{"formula": "EuS", "space_group": "Fm-3m", "property": "the optical frequencies, with the atoms that move in each", "method": {"name": "lattice dynamics at Γ, starting from the crystal as relaxed in r²SCAN+D3", "program": "our DFT code", "run_in": "r²SCAN+D3", "as_run": ["Our DFT code calculated the vibrations at Γ from displacements in r²SCAN+D3, for the relaxed crystal, in its magnetic order."], "in_general": "The harmonic frequencies at the zone centre of the primitive cell are calculated in the ground state's own method and magnetic order, for a metal or an insulator. They leave out the longitudinal shift, anharmonicity and the rest of the zone, so they can't show that a crystal is stable. Against 15 or more crystals' measurements, r²SCAN's and HSE06's highest frequency was typically 2 or 3% off, more if soft. Our DFT code gives the force constants, or VASP the forces on displaced atoms, from which our own scripts take them. The scripts impose the crystal's symmetry and the acoustic sum rule, and find the modes.", "caveats": ["The ground state's runs didn't search the filling of the open d or f shell, so a state of lower energy, perhaps with a gap, may have been missed."]}, "notes": ["Our DFT code calculated the vibrations at Γ from displacements in r²SCAN+D3, for the relaxed crystal, in its magnetic order."], "structure": {"cell": {"a": 5.834}, "sites": [["Eu", "4a", 0, 0, 0], ["S", "4b", 0.5, 0.5, 0.5]], "relaxed_in": "r²SCAN+D3", "starting_structure": "a measured one from the Crystallography Open Database"}, "values": {"lowest_optical_vibration_at_Γ_in_cm⁻¹": 205, "highest_vibration_at_Γ_without_the_longitudinal_shift_in_cm⁻¹": 205}, "notes_on_the_results": {"notes": ["Optical vibrations at Γ in cm⁻¹: 205 (×3). Its kinetic energy is 83% S and 17% Eu.", "Each element's frequency in cm⁻¹, if one of its atoms moved in every primitive cell, all in step, with the other atoms held, as a root mean square over sites and directions: Eu 86 and S 186. The root mean square of all the frequencies at Γ, with the three acoustic ones as zero, is 145 cm⁻¹."]}, "run_times": {"this_calculation": ["Our DFT code, r²SCAN+D3 finite-difference Γ-point phonons with their ground state (2 atoms, 16×16×16 k-mesh, spin-polarised): 20 s on 16 vCPUs (Intel Xeon)."]}}